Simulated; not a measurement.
{"formula": "AuSe", "space_group": "C2/m", "property": "phonon spectrum", "method": {"name": "harmonic phonons by finite displacements in r²SCAN+rVV10", "program": "The DFT code for the forces and phonopy 4.13 for the interpolation, with our own scripts for the force constants and sums", "known_error": "In our tests on crystals that r²SCAN makes metals without moments, the entropy at 298 K was typically 2% from the measured one and at worst 13% too low (13 crystals), the highest optical frequency at Γ, without any longitudinal shift, typically 4% and at worst 14% (14), and the zone's boundary wasn't tested."}, "notes": ["The force constants are from frozen waves at 14 distinct wavevectors, on a superlattice that is at least 14 Å across. The softest waves were calculated again with more k-points.", "The electrons are smeared by 0.15 eV, which weakens any anomaly that comes from the Fermi surface.", "The sums over the modes are given whether or not the crystal survives to each temperature, and leave out anharmonicity, thermal expansion and the electrons' part.", "The k-points can move a metal's low modes far: in our tests a denser mesh raised one by half in one metal, and made a large imaginary one real in another.", "An instability that the Fermi surface causes between the calculated wavevectors could be missed, as could a weak one to a uniform strain.", "The Debye temperature is that of a Debye spectrum with the same mean frequency, and can lie far from the usual one, which rests on the sound waves.", "Wavevectors q are in the reciprocal axes of the conventional cell.", "The values leave out spin–orbit coupling."], "caution": "Some of these results are doubtful; see the notes after them.", "values": {"has_imaginary_modes": false, "highest_frequency_cm-1": 237, "optical_frequencies_at_gamma_cm-1": [54, 63, 102, 167, 171, 208, 219, 220, 227], "frequencies_at_zone_boundary_cm-1": {"q = (1, 0, 1/2)": [17, 26, 35, 47, 55, 74, 176, 199, 209, 220, 223, 223], "q = (1, 0, 0)": [25, 37, 48, 57, 66, 98, 163, 180, 192, 225, 228, 237], "q = (0, 0, 1/2)": [30, 33, 33, 52, 62, 75, 173, 190, 197, 223, 224, 228], "q = (1/2, 1/2, 1/2)": [31, 43, 68, 72, 92, 119, 153, 183, 197, 212, 226, 230], "q = (1/2, 1/2, 0)": [34, 43, 57, 72, 82, 112, 164, 198, 200, 217, 221, 225]}, "dispersion_cm-1": {"(ζ, 0, 0)": {"ζ = 0": [0, 0, 0, 54, 63, 102, 167, 171, 208, 219, 220, 227], "ζ = 1/4*": [7, 14, 18, 54, 64, 102, 167, 173, 206, 221, 221, 229], "ζ = 1/2": [17, 26, 33, 55, 65, 101, 165, 177, 200, 223, 225, 233], "ζ = 3/4*": [24, 34, 44, 56, 66, 99, 163, 180, 195, 224, 228, 236], "ζ = 1": [25, 37, 48, 57, 66, 98, 163, 180, 192, 225, 228, 237]}, "(0, ζ, 0)": {"ζ = 0": [0, 0, 0, 54, 63, 102, 167, 171, 208, 219, 220, 227], "ζ = 1/4*": [18, 41, 47, 58, 90, 95, 178, 182, 205, 214, 224, 225], "ζ = 1/2": [34, 42, 55, 71, 83, 112, 164, 196, 199, 218, 221, 224], "ζ = 3/4*": [35, 42, 44, 56, 87, 88, 183, 185, 201, 213, 222, 229], "ζ = 1": [25, 37, 48, 57, 66, 98, 163, 180, 192, 225, 228, 237]}, "(0, 0, ζ)": {"ζ = 0": [0, 0, 0, 54, 63, 102, 167, 171, 208, 219, 220, 227], "ζ = 1/8*": [10, 10, 16, 53, 62, 100, 168, 173, 207, 220, 221, 227], "ζ = 1/4*": [20, 20, 29, 52, 58, 92, 170, 179, 205, 222, 222, 227], "ζ = 3/8*": [27, 27, 36, 54, 56, 82, 172, 186, 201, 223, 223, 228], "ζ = 1/2": [30, 33, 33, 52, 62, 75, 173, 190, 197, 223, 224, 228]}}, "density_of_states": {"bin_width_cm-1": 20, "percent_of_modes": [1, 12, 16, 9, 9, 3, 0, 1, 8, 11, 12, 17]}, "mean_frequency_cm-1": 131, "mean_frequency_by_element_cm-1": {"Au": 91, "Se": 172}, "debye_temperature_of_the_mean_frequency_K": 252, "widest_gap_cm-1": 34, "branch_groups": [{"branches": 6, "range_cm-1": [0, 119], "kinetic_energy_percent": {"Au": 79, "Se": 21}}, {"branches": 6, "range_cm-1": [153, 237], "kinetic_energy_percent": {"Se": 79, "Au": 21}}], "zero_point_energy_meV_per_atom": 24.4, "vibrational_free_energy_meV_per_atom": {"50 K": 23, "100 K": 15, "200 K": -13, "298 K": -52, "600 K": -215, "1000 K": -492}, "vibrational_entropy_J_per_K_mol_atoms": {"50 K": 9.1, "100 K": 19.2, "200 K": 33.5, "298 K": 42.8, "600 K": 59.9, "1000 K": 72.5}, "isochoric_heat_capacity_J_per_K_mol_atoms": {"50 K": 11.1, "100 K": 18.0, "200 K": 22.7, "298 K": 23.9, "600 K": 24.7, "1000 K": 24.8}, "isochoric_specific_heat_at_298_K_J_per_g_K": 0.173, "mean_on_site_force_constant_N_per_m": {"Au": 152, "Se": 154}, "rms_displacement_along_one_axis_at_298_K_Å": null, "rms_displacement_along_one_axis_at_0_K_Å": null, "rms_displacement_by_axis_at_298_K_Å": null}, "measured": ["Measured: standard entropy 20.7 cal/(mol K) (β, 298 K).", "Measured: standard entropy 80.76 J/(mol K) (powder, 298.15 K, Knudsen effusion vapour pressure)."], "structure": {"cell": {"a": 8.332, "b": 3.685, "c": 6.345, "beta": 105.82}, "sites": [["Au", "2a", 0, 0, 0], ["Au", "2d", 0, 0.5, 0.5], ["Se", "4i", 0.1594, 0, 0.7312]], "relaxed_in": "r²SCAN+rVV10", "starting_structure": "a measured one from the Crystallography Open Database"}, "ground_state": {"method": "r²SCAN+rVV10", "program": "dft", "energy_above_hull_meV_per_atom": 0, "magnetic_order": "none"}, "notes_on_the_results": {"notes": ["No mode is imaginary at the wavevectors that were calculated. Between them the interpolation dips to 12i cm⁻¹ in a few modes, which is probably its own error. Calculated directly at q = (1/2, 0, −1/4), where it gave 12i, the lowest mode is 11 cm⁻¹.", "The zone's boundary is listed only where a wave doubles the cell. The softest mode there has 57% of its kinetic energy on Au and 43% on Se, and moves the atoms mostly along b.", "The displacements are unsettled and may be far off, and the sums at 50 to 200 K are less sure than the rest, since they rest on the longest waves, which the interpolation makes too soft.", "It's calculated as a metal, without LO–TO splitting, so if the real crystal has a gap, the top of each band of modes may be too low.", "The dispersion's lines are in the reciprocal axes of the conventional cell, and run from Γ up to the wave that doubles the primitive cell. A point with * is interpolated, which is least sure for the lowest branches, and can make a real mode imaginary. Here the interpolation may well make the lowest modes too soft.", "The remaining notes are on the crystal's structure and ground state.", "The ground state's bands, in r²SCAN+rVV10, touch or overlap only slightly, and that functional can close a real gap."]}, "run_times": {"this_property": ["r²SCAN+rVV10 single point, 93 runs: from 16 s (4 atoms, 3,200 k-points) to 1.7 min (16 atoms, 384 k-points) on 16 vCPUs (AMD EPYC), summing to 87 min.", "phonopy, phonon spectrum and thermal properties from given force constants (4 atoms): 2 s on 4 vCPUs (AMD EPYC).", "phonopy, phonon density of states from given force constants (4 atoms): 1 s on 4 vCPUs (AMD EPYC).", "phonopy, phonon dispersion from given force constants (4 atoms): 2 s on 4 vCPUs (AMD EPYC).", "Together these used 23 vCPU-hours."]}}